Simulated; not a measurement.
{"material": "amorphous SiO₂/largely crystalline HfO₂ with an oxide layer of 75% Nd and 25% Sr", "family": "dipole layers between amorphous silica and largely crystalline hafnia", "design": {"dopant": "Nd", "codopant": "Sr", "share": 25}, "added_cations_1e14_per_cm2": {"Nd": 5.44, "Sr": 1.81}, "method": "Learned potentials made this structure. NEP89 quenched the two films, and PET-MAD relaxed them, and then, with every mass set to 25 u, melted the middle of the stack at 5000 K, held it at 3200 K for 4.5 ps, cooled it to 1400 K in 9 ps and then to 100 K, and relaxed it. r²SCAN in our DFT code at 500 eV (PAW, Γ point, dipole correction) then relaxed it for up to 12 steps, towards 0.12 eV/Å. Atoms tagged 0 stayed where the potentials put them, and those tagged 2 moved as one body. The undoped stacks' and crystalline oxides' values were calculated beforehand in our DFT code, with the same PAW files. A threshold shift is the vacuum step of a blank, which is the same stack with a layer of HfO₂, less this stack's. The learned potential is poor for open 4f shells, so it melted La in place of Nd, and only the DFT relaxation tells the two apart. There Nd is trivalent, with its 4f electrons held in the core, so their levels are left out of the gap.", "check_against_measurements": "This method missed its check: for six elements, differences between mean shifts were 0.32 V off, where 0.25 was allowed and predicting no change gives 0.44. That supports a large change's direction, and not its size. The other quantities are unchecked. No measured shift was compared for Nd. Measured with Sr alone, in other stacks: the most negative of five caps of unknown dose (Kirsch et al., Applied Physics Letters, 2008), whose shifts were 0.25 to 0.6 V in size (Sivasubramani et al., VLSI Symposium 2007).", "limits": "There is no silicon channel, gate metal or fixed charge, and the layer was put at the interface by hand. The potentials have no explicit long-range electrostatics. PET-MAD's energies favour large dipoles more than r²SCAN's do, so it probably exaggerates differences between layers. The slab's free faces can set its gap. The melt's height is fixed by an assumed volume for each oxide, which the added thickness mostly repeats.", "note": "This is one small glass. Its step scatters from glass to glass by 0.6 to 1.2 V, depending on the layer, so only the mean of many is a prediction. A state's shares are as our DFT code divides it among the atoms, and another division would give other shares.", "caution": "Some of these results are doubtful; see the notes after them.", "zero_of_the_shifts": "The blank only adds HfO₂ to HfO₂, which should shift nothing, yet its vacuum step lies 0.26 ± 0.05 V from that of the stack with no layer, for an unknown cause. So the zero of these shifts is unsure by about that much, and those from the blank were mostly more negative than the measured ones.", "threshold_shift_of_all_cells_V": {"mean": -0.916, "standard_error": 0.079, "cells": 127, "mean_from_the_stack_with_no_layer": -0.652}, "r2SCAN": {"vacuum_step_hafnia_less_silica_eV": -1.079, "slab_gap_eV": 3.357, "highest_filled_state_shares": {"O": 0.96, "Si": 0.03, "Hf": 0.0, "Nd": 0.01, "Sr": 0.0}, "lowest_empty_state_shares": {"O": 0.47, "Si": 0.0, "Hf": 0.53, "Nd": 0.0, "Sr": 0.0}, "threshold_shift_V": -0.596, "largest_force_left_eV_per_angstrom": 0.082, "dopants": {"Nd": {"effective_coordination_number": 5.86, "oxygen_bond_angstrom": 2.422, "share_of_its_oxygens_on_Si": 0.61, "share_of_its_oxygens_on_Hf": 0.46}, "Sr": {"effective_coordination_number": 5.79, "oxygen_bond_angstrom": 2.492, "share_of_its_oxygens_on_Si": 0.64, "share_of_its_oxygens_on_Hf": 0.64}}, "Si_O_Si_bridges": 39, "oxygens_on_one_Si": 18, "O_O_bonds": 0}, "structure_from_the_learned_potentials": {"cell_angstrom": [10.5, 10.5, 30.0], "elements": "O O O Si O O O Si Si Si O O O O Si O O O O O O O O O O Si Si O O O Si Si O Si O O Si O O O Si Si Si O Si O O Si O O O O O O O O Si O Si O O Si Si O Si O Si Si O Si O O O Hf O O Hf O O Hf O O O Hf O O Hf Hf Hf O O Hf Hf O O O Hf Hf O O O O O O O Hf O Hf Hf Hf O O O O O O O Hf O O Hf O O Hf O Hf O O O Hf Hf O Hf O O O O O O O O Hf Hf O O Nd O Nd O Nd Nd O Nd O O Sr O O O O Nd O Sr", "tags": "1001110110101101100000101001101011100010000010100111001000101100001101112212211111121222211122112122221221111212122211112211211111112121122221211111111111111111111", "positions_angstrom": [[9.525, 6.084, 14.083], [8.244, 7.063, 5.453], [1.873, 1.411, 7.272], [3.583, 3.898, 12.6], [7.706, 1.97, 11.933], [2.516, 6.092, 10.342], [1.326, 9.439, 7.541], [7.406, 6.165, 11.353], [0.127, 3.017, 9.715], [7.905, 9.722, 8.748], [8.036, 3.609, 15.48], [9.821, 8.393, 6.731], [7.087, 4.906, 12.293], [0.023, 3.008, 14.616], [4.308, 3.884, 6.661], [2.116, 3.46, 13.167], [7.381, 5.78, 9.735], [9.495, 9.501, 9.078], [7.973, 9.884, 5.538], [5.726, 4.216, 5.938], [7.394, 2.097, 5.805], [3.8, 10.243, 7.766], [1.242, 10.185, 12.297], [7.485, 3.846, 7.855], [9.013, 6.456, 11.562], [7.238, 3.66, 6.242], [0.405, 1.994, 7.021], [1.745, 3.401, 9.517], [9.843, 8.512, 13.009], [1.698, 5.361, 8.008], [6.382, 8.448, 13.14], [2.68, 9.256, 8.389], [3.934, 3.6, 10.995], [2.604, 9.725, 11.609], [10.383, 2.29, 11.107], [7.784, 0.582, 7.868], [1.443, 4.853, 6.478], [3.001, 4.612, 5.967], [9.218, 8.13, 15.925], [8.394, 4.509, 5.463], [8.338, 4.94, 8.712], [3.43, 1.327, 7.662], [1.965, 6.646, 8.947], [0.536, 7.417, 9.004], [9.986, 6.96, 12.759], [4.382, 4.26, 8.265], [9.526, 4.264, 9.668], [0.031, 8.687, 8.134], [7.431, 8.528, 7.71], [2.47, 9.692, 9.946], [6.828, 9.954, 12.778], [7.041, 7.608, 14.356], [0.649, 3.451, 6.385], [0.347, 5.81, 5.674], [7.191, 9.981, 10.125], [4.195, 2.248, 6.574], [9.213, 5.822, 5.989], [9.158, 5.789, 7.616], [4.313, 8.221, 15.306], [9.852, 1.128, 6.141], [3.527, 5.556, 12.658], [1.62, 2.827, 14.614], [8.248, 0.815, 6.314], [3.086, 7.684, 8.329], [8.273, 8.459, 6.294], [10.147, 2.132, 8.417], [2.492, 6.586, 11.91], [3.393, 3.466, 9.474], [3.798, 1.894, 9.134], [10.055, 6.801, 15.494], [2.906, 8.131, 11.995], [6.499, 7.457, 11.797], [9.207, 0.997, 22.271], [5.283, 9.834, 22.972], [8.338, 5.504, 19.254], [4.01, 2.691, 24.17], [5.482, 6.154, 22.659], [8.155, 1.164, 18.877], [9.716, 7.754, 21.728], [2.4, 4.146, 20.547], [6.787, 3.66, 18.18], [7.204, 6.005, 16.586], [10.058, 0.319, 16.724], [2.903, 7.717, 23.916], [7.166, 1.041, 16.077], [1.115, 4.367, 22.476], [5.376, 2.621, 22.629], [7.837, 0.954, 23.807], [0.445, 6.363, 22.459], [7.254, 8.172, 18.466], [4.694, 3.123, 13.464], [6.989, 0.36, 20.348], [2.663, 4.37, 23.779], [3.464, 9.672, 24.364], [9.033, 3.846, 22.027], [4.518, 2.013, 16.848], [0.044, 2.565, 22.736], [2.394, 0.855, 20.434], [6.082, 8.102, 23.461], [6.931, 5.942, 24.157], [3.869, 4.274, 22.134], [6.397, 4.34, 22.252], [3.488, 2.481, 19.796], [8.797, 9.475, 23.77], [1.208, 8.312, 23.006], [8.494, 4.569, 17.267], [2.166, 1.3, 14.76], [2.853, 2.658, 17.71], [6.768, 4.476, 20.115], [8.058, 7.576, 23.331], [3.857, 0.163, 12.091], [9.206, 2.624, 24.289], [9.43, 0.723, 14.007], [1.532, 2.7, 24.341], [1.633, 6.125, 24.22], [1.187, 0.708, 22.801], [2.994, 9.502, 20.177], [8.516, 7.586, 19.898], [8.471, 9.538, 20.704], [7.357, 6.829, 21.592], [10.294, 9.804, 22.208], [3.936, 7.744, 22.258], [1.136, 2.549, 20.826], [10.11, 1.072, 18.482], [6.22, 0.011, 24.547], [6.34, 1.722, 17.707], [5.676, 0.213, 18.806], [0.536, 10.295, 20.3], [5.411, 8.761, 16.431], [1.556, 8.042, 19.757], [9.022, 1.788, 15.613], [2.76, 7.554, 18.389], [7.969, 4.268, 23.655], [1.619, 6.222, 20.748], [6.5, 0.893, 22.243], [5.312, 5.762, 20.298], [6.206, 2.526, 20.531], [6.73, 2.706, 24.137], [9.361, 6.0, 23.667], [3.886, 0.895, 22.293], [4.088, 5.982, 24.178], [7.295, 7.913, 16.409], [2.762, 1.09, 23.94], [2.365, 4.4, 18.59], [1.731, 1.18, 18.412], [4.898, 8.338, 19.156], [5.768, 9.372, 21.031], [5.852, 1.094, 11.169], [10.266, 7.841, 19.004], [9.075, 3.611, 12.65], [9.25, 0.031, 11.84], [10.087, 5.67, 16.648], [0.769, 9.68, 14.74], [2.257, 3.557, 15.95], [4.169, 6.647, 15.454], [6.028, 5.143, 14.551], [1.025, 7.36, 15.187], [4.882, 8.69, 13.804], [0.961, 6.376, 12.378], [9.708, 2.804, 17.528], [4.388, 0.699, 14.542], [3.114, 9.326, 15.39], [2.218, 5.949, 16.686]]}, "structure_after_r2SCAN": {"cell_angstrom": [10.5, 10.5, 30.0], "elements": "O O O Si O O O Si Si Si O O O O Si O O O O O O O O O O Si Si O O O Si Si O Si O O Si O O O Si Si Si O Si O O Si O O O O O O O O Si O Si O O Si Si O Si O Si Si O Si O O O Hf O O Hf O O Hf O O O Hf O O Hf Hf Hf O O Hf Hf O O O Hf Hf O O O O O O O Hf O Hf Hf Hf O O O O O O O Hf O O Hf O O Hf O Hf O O O Hf Hf O Hf O O O O O O O O Hf Hf O O Nd O Nd O Nd Nd O Nd O O Sr O O O O Nd O Sr", "tags": "1001110110101101100000101001101011100010000010100111001000101100001101112212211111121222211122112122221221111212122211112211211111112121122221211111111111111111111", "positions_angstrom": [[9.478, 6.055, 13.841], [8.244, 7.063, 5.453], [1.873, 1.411, 7.272], [3.567, 3.822, 12.508], [7.714, 1.979, 11.922], [2.581, 6.063, 10.298], [1.326, 9.439, 7.541], [7.346, 6.208, 11.228], [0.122, 3.014, 9.72], [7.905, 9.722, 8.748], [8.077, 3.518, 15.105], [9.821, 8.393, 6.731], [7.058, 4.965, 12.194], [-0.017, 2.807, 14.335], [4.308, 3.884, 6.661], [2.092, 3.282, 12.91], [7.3, 5.779, 9.634], [9.495, 9.501, 9.078], [7.973, 9.884, 5.538], [5.726, 4.216, 5.938], [7.394, 2.097, 5.805], [3.8, 10.243, 7.766], [1.232, 10.206, 12.244], [7.485, 3.846, 7.855], [8.951, 6.523, 11.351], [7.238, 3.66, 6.242], [0.405, 1.994, 7.021], [1.741, 3.398, 9.533], [9.852, 8.515, 12.8], [1.698, 5.361, 8.008], [6.329, 8.47, 12.97], [2.68, 9.256, 8.389], [4.008, 3.616, 10.929], [2.591, 9.714, 11.578], [10.343, 2.277, 11.099], [7.784, 0.582, 7.868], [1.443, 4.853, 6.478], [3.001, 4.612, 5.967], [9.286, 8.046, 15.736], [8.394, 4.509, 5.463], [8.338, 4.94, 8.712], [3.43, 1.327, 7.662], [1.965, 6.646, 8.947], [0.536, 7.417, 9.004], [9.952, 6.967, 12.537], [4.382, 4.26, 8.265], [9.512, 4.266, 9.68], [0.031, 8.687, 8.134], [7.431, 8.528, 7.71], [2.454, 9.702, 9.928], [6.703, 10.013, 12.693], [7.076, 7.637, 14.127], [0.649, 3.451, 6.385], [0.347, 5.81, 5.674], [7.213, 10.021, 10.125], [4.195, 2.248, 6.574], [9.213, 5.822, 5.989], [9.158, 5.789, 7.616], [4.278, 8.126, 15.149], [9.852, 1.128, 6.141], [3.45, 5.48, 12.644], [1.582, 2.658, 14.348], [8.248, 0.815, 6.314], [3.086, 7.684, 8.329], [8.273, 8.459, 6.294], [10.147, 2.132, 8.417], [2.471, 6.545, 11.862], [3.392, 3.469, 9.451], [3.798, 1.894, 9.134], [10.084, 6.717, 15.245], [2.848, 8.103, 11.964], [6.428, 7.511, 11.613], [9.162, 0.742, 21.871], [5.238, 9.579, 22.572], [8.395, 5.303, 18.908], [3.964, 2.436, 23.769], [5.437, 5.899, 22.259], [8.131, 0.958, 18.537], [9.665, 7.5, 21.375], [2.328, 3.909, 20.158], [6.789, 3.555, 17.799], [7.272, 5.938, 16.292], [10.038, 0.187, 16.492], [2.858, 7.462, 23.516], [7.076, 0.968, 15.848], [1.07, 4.112, 22.076], [5.331, 2.366, 22.229], [7.792, 0.699, 23.407], [0.4, 6.108, 22.059], [7.273, 8.048, 18.198], [4.663, 3.028, 13.377], [7.009, 0.07, 19.986], [2.618, 4.115, 23.379], [3.419, 9.416, 23.964], [8.971, 3.582, 21.614], [4.491, 1.877, 16.558], [-0.001, 2.31, 22.336], [2.384, 0.62, 20.035], [6.037, 7.847, 23.061], [6.886, 5.687, 23.756], [3.824, 4.019, 21.734], [6.352, 4.085, 21.852], [3.441, 2.283, 19.425], [8.752, 9.22, 23.37], [1.163, 8.057, 22.606], [8.529, 4.441, 16.933], [2.142, 1.158, 14.63], [2.778, 2.466, 17.333], [6.797, 4.285, 19.76], [8.013, 7.321, 22.931], [3.86, 0.14, 12.039], [9.16, 2.369, 23.889], [9.39, 0.48, 13.904], [1.487, 2.445, 23.941], [1.588, 5.87, 23.82], [1.142, 0.453, 22.401], [3.041, 9.303, 19.772], [8.559, 7.343, 19.533], [8.534, 9.304, 20.341], [7.353, 6.535, 21.199], [10.249, 9.549, 21.808], [3.891, 7.489, 21.858], [1.033, 2.288, 20.392], [10.106, 0.942, 18.238], [6.175, -0.244, 24.147], [6.27, 1.601, 17.51], [5.634, -0.01, 18.498], [0.556, 10.043, 19.93], [5.405, 8.613, 16.266], [1.615, 7.816, 19.426], [8.955, 1.63, 15.39], [2.825, 7.306, 18.087], [7.924, 4.013, 23.254], [1.617, 5.982, 20.396], [6.455, 0.638, 21.842], [5.316, 5.544, 19.912], [6.214, 2.296, 20.078], [6.685, 2.452, 23.737], [9.316, 5.745, 23.267], [3.841, 0.64, 21.893], [4.043, 5.727, 23.778], [7.342, 7.845, 16.145], [2.717, 0.835, 23.54], [2.258, 4.19, 18.233], [1.72, 0.952, 18.038], [4.917, 8.168, 18.76], [5.812, 9.07, 20.674], [5.864, 1.087, 11.157], [10.328, 7.58, 18.674], [9.008, 3.665, 12.6], [9.273, 0.101, 11.735], [10.125, 5.536, 16.342], [0.741, 9.579, 14.578], [2.214, 3.462, 15.628], [4.17, 6.546, 15.243], [5.983, 5.036, 14.386], [1.048, 7.261, 14.894], [4.842, 8.637, 13.666], [0.903, 6.315, 12.171], [9.685, 2.68, 17.271], [4.385, 0.568, 14.417], [3.089, 9.231, 15.274], [2.212, 5.784, 16.369]]}, "notes_on_the_results": {"known_limit": "Where our DFT code holds a lanthanide's 4f shell in the core, it uses pslibrary's PAW files with an added f projector. That projector was set by agreement with VASP, so a repeat in VASP isn't wholly independent. "}, "run_times": ["melt and quench of 2 cells with the learned potential PET-MAD, 64 runs (163 atoms): 2,033 to 6,012 s each on 4 vCPUs (AMD EPYC, Intel Xeon).", "r²SCAN relaxation in our DFT code, 127 runs (163 atoms): 137 to 803 s each on 16 vCPUs (AMD EPYC, Intel Xeon).", "HSE06 single point in our DFT code, 4 runs (163 atoms): 498 to 912 s each on 16 vCPUs (AMD EPYC, Intel Xeon)."]}